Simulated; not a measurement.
{"formula": "Pd3P2S8", "space_group": "P-3m1", "property": "the band gap in LAK, TASK, mTASK or HLE17, semilocal stand-ins for a hybrid", "method": {"name": "a meta-GGA made for gaps, starting from the crystal as relaxed in r²SCAN+rVV10", "program": "VASP 6.6.1", "settings": {"functional": "HLE17"}, "run_in": "HLE17", "in_general": "Each meta-GGA is self-consistent on the ground state's structure and magnetic order, without spin–orbit coupling. In our tests against measured gaps, mean errors for s–p semiconductors and wide-gap insulators were: TASK +0.1 and −0.5 eV, mTASK +0.4 and +0.5, LAK −0.2 and −2.4, HLE17 −0.3 and −1.7, and r²SCAN −0.6 and −2.5. All were low for oxides with empty d shells, and TASK averaged −0.7 in oxides and fluorides. VASP gives the levels, and our own scripts find the band edges. Any check in GPAW calls Libxc through a wrapper of our own for LAK and HLE17, and makes some of its PAW files afresh.", "caveats": ["HLE17's authors scaled its exchange and correlation empirically, partly to match semiconductors' measured band gaps, and this crystal may have been among those used."]}, "values": {"band_gap_in_HLE17_in_eV": 1.65, "excess_of_the_least_direct_gap_over_the_band_gap_in_HLE17_in_eV": 0.14}, "structure": {"cell": {"a": 6.882, "c": 7.242}, "sites": [["Pd", "3e", 0.5, 0, 0], ["P", "2d", "1/3", "2/3", 0.3333], ["S", "2d", "1/3", "2/3", 0.5972], ["S", "6i", 0.1794, 0.8206, 0.1872]], "relaxed_in": "r²SCAN+rVV10", "starting_structure": "a measured one from the Crystallography Open Database"}, "notes_on_the_results": {"notes": ["Band gap in HLE17, by VASP, on the structure that r²SCAN+rVV10 gave: 1.65 eV, indirect, from A to K. The least direct gap is 1.79 eV, at K.", "Band gap in r²SCAN+rVV10 itself, by our DFT code in the ground state: 1.69 eV, indirect, from A to K."]}, "run_times": {"this_calculation": ["VASP, HLE17 ground state and band-edge search (13 atoms, 48 k-points): 5.0 min on 16 vCPUs (Intel Xeon)."]}}